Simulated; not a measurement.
{"formula": "Ti2NiCu3", "space_group": "Fddd", "property": "plasma frequency and Fermi velocity", "method": {"name": "r²SCAN", "program": "The DFT code and BoltzTraP2 26.3.1", "known_error": "In our tests on 28 metals, its plasma frequencies missed the measured ones by 13% in the median and were mostly too high, most of all in the magnets Fe and FeSn, at 1.7 and 2.6 times the measured."}, "notes": ["BoltzTraP2 interpolated the bands from 605 irreducible k-points. The sums over the Fermi surface are at 300 K, without spin–orbit coupling. The plasma frequency is Drude's, unscreened. All electrons are taken to have one mean free path λ, which isn't calculated. Correlations that make electrons heavier are left out."], "values": {"plasma_frequency_eV": 2.23, "rms_fermi_velocity_1e5_m_per_s": 3.14, "resistivity_times_mean_free_path_1e-16_ohm_m2": 35.8, "lowest_plasma_frequency_eV": 1.66, "highest_plasma_frequency_eV": 2.62, "resistivity_times_mean_free_path_along_best_axis_1e-16_ohm_m2": 31.2, "resistivity_times_mean_free_path_along_worst_axis_1e-16_ohm_m2": 46.2}, "structure": {"origin_choice": 2, "cell": {"a": 5.616, "b": 6.756, "c": 16.195}, "sites": [["Ti", "16g", 0.125, 0.125, 0.3022], ["Ni", "8a", 0.125, 0.125, 0.125], ["Cu", "8b", 0.125, 0.125, 0.625], ["Cu", "16g", 0.125, 0.125, 0.4617]], "relaxed_in": "r²SCAN", "starting_structure": "a calculated one from the Alexandria database"}, "ground_state": {"method": "r²SCAN", "program": "dft", "energy_above_hull_meV_per_atom": 77, "magnetic_order": "none"}, "notes_on_the_results": {"notes": ["The plasma frequency is 2.62 eV along c, 2.31 along a and 1.66 along b, with a root mean square of 2.23. On their own k-mesh, these sums have 0.25 states per eV and atom at the Fermi level.", "The resistivity times λ is 31.2 × 10⁻¹⁶ Ω m² along c, 33.3 along a and 46.2 along b, with a harmonic mean of 35.8."]}, "run_times": {"this_property": ["r²SCAN single point with band energies, 5 runs (12 atoms, 288 k-points): from 13 s (bands at 251 k-points) to 41 s (bands at 320 k-points) on 16 vCPUs, summing to 2.0 min.", "BoltzTraP2, band interpolation and Boltzmann transport, 3 runs (12 atoms, 10 bands): from 5 s (110 irreducible k-points) to 8 s (605 irreducible k-points) on 4 vCPUs (AMD EPYC), summing to 20 s.", "Together these used 33 vCPU-minutes."]}}